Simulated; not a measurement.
{"formula": "Mg", "space_group": "P6_3/mmc", "property": "a first look at the mean thermal expansion and, from orthorhombic up, each axis's", "method": {"name": "quasi-harmonic phonons in a learned potential, starting from the crystal as relaxed in r²SCAN", "program": "the learned potential PET-MAD", "settings": {"potential": "PET-MAD"}, "run_in": "PET-MAD", "by_quantity": ["bulk modulus: PET-MAD, Reuss's bound at 300 K, on a structure that the potential relaxed and DFT didn't", "Grüneisen parameter: PET-MAD, quasi-harmonic to first order, on a structure that the potential relaxed and DFT didn't, at 300 K", "heat capacity: PET-MAD, quasi-harmonic to first order, at constant pressure, on a structure that the potential relaxed and DFT didn't, at 300 K", "linear thermal expansion: PET-MAD, quasi-harmonic to first order, on a structure that the potential relaxed and DFT didn't, at 300 K; a mean over directions"], "in_general": "The potential, not DFT, relaxes the crystal, whose phonons are calculated with it pulled and pushed. Grüneisen's relation gives the expansion, at the volume of 0 K. A potential's phonons can change erratically with strain. Which axis expands most is often wrong. The potential gives the forces and stresses. Our own scripts relax the crystal and take its compliance and force constants by finite differences, phonopy interpolates those, and the scripts sum over the modes.", "caveats": ["This first-order formula was chosen here over the full quasi-harmonic one because it matched measured expansions better, and this crystal may have been among those compared."]}, "notes": ["Thermal expansion, quasi-harmonic to first order, in the learned potential PET-MAD, which learned r²SCAN. The potential itself relaxed the crystal, to 22.77 Å³ per atom, and every value here is for that structure, which DFT didn't relax. The phonons are on a dense mesh, with the crystal pulled and pushed a little. The axes are those of its cell in P6_3/mmc, with a = 3.19 and c = 5.17 Å. The values along them are very unsure: the length of our pulls alone can part two equivalent directions by 10 × 10⁻⁶/K, as it did when hcp Zr was treated as orthorhombic. It leaves out electrons, spins, defects, melting and other changes of phase, and any anharmonicity beyond the modes' shift with strain."], "values": {"mean_linear_thermal_expansion_at_300_K_by_a_learned_potential_in_10⁻⁶/K": 19.6, "mean_linear_thermal_expansion_from_300_to_1000_K_by_a_learned_potential_in_10⁻⁶/K": null, "mean_Grüneisen_parameter_at_300_K_by_a_learned_potential": 1.28, "thermal_pressure_coefficient_at_300_K_by_a_learned_potential_in_MPa/K": 2.18, "Reuss_bulk_modulus_at_300_K_by_a_learned_potential_in_GPa": "36.3 (and 37.7 at 0 K without vibrations)", "heat_capacity_at_constant_pressure_at_300_K_by_a_learned_potential_in_J/(K·mol_of_atoms)": 24.0, "thermal_expansion_along_a_at_300_K_by_a_learned_potential_in_10⁻⁶/K": 25.2, "thermal_expansion_along_b_at_300_K_by_a_learned_potential_in_10⁻⁶/K": 25.2, "thermal_expansion_along_c_at_300_K_by_a_learned_potential_in_10⁻⁶/K": 8.2}, "structure": {"cell": {"a": 3.18, "c": 5.156}, "sites": [["Mg", "2c", "1/3", "2/3", 0.25]], "relaxed_in": "r²SCAN", "starting_structure": "a measured one from the Crystallography Open Database"}, "notes_on_the_results": {"notes": ["At 300 K the mean linear coefficient is 19.6 × 10⁻⁶/K: 25.2 across c and 8.2 along c. The mean coefficient is 12.4 at 100 K, 18.1 at 200 K, 20.1 at 400 K, 20.4 at 500 K and 20.6 at 700 K. By 1000 K its length along an axis has changed by over 1.7%, beyond which this first-order theory isn't trusted. At face value, and if the crystal stays solid, it gives an average of 20.5 from 300 to 1000 K, which isn't counted as a result. The modes and the stiffness are kept as at 0 K, so a real crystal's coefficient usually rises further when hot.", "At 300 K the coefficient is the mean Grüneisen parameter, 1.28, times the heat capacity, 1.70 J/(K cm³), over three times the bulk modulus, 37.2 GPa by Reuss's bound, all at the volume that zero-point motion gives at 0 K. The first two multiply to the thermal pressure coefficient, by which the pressure rises at fixed volume: 2.18 MPa/K.", "The lowest third of the modes, at 118 cm⁻¹ on average, have a Grüneisen parameter of 1.06, and add 5.6 × 10⁻⁶/K to the mean coefficient. For the middle third (171 cm⁻¹) those are 1.29 and 6.6, and for the highest (224 cm⁻¹) 1.51 and 7.4.", "If the cell were held, the thermal pressure would grow by 2.52 across c and 1.53 along c, in MPa/K. The compliances that turn that into strain, at the volume of 0 K, are S₁₁ + S₁₂ = 11.8, S₁₃ = −3.04 and S₃₃ = 15.4 per TPa.", "Zero-point motion changes the static crystal's volume by +0.80%, and warming to 300 K by a further +1.20%. That takes the bulk modulus from the static crystal's 37.7 GPa to 36.3. The heat capacity at 300 K is 23.5 J/(K·mol of atoms) at constant volume, and 24.0 at constant pressure."], "on_the_method": {"caveats": ["The phonons are on a dense mesh, with the crystal pulled and pushed a little. The axes are those of its cell in P6_3/mmc, with a = 3.19 and c = 5.17 Å. The values along them are very unsure: the length of our pulls alone can part two equivalent directions by 10 × 10⁻⁶/K, as it did when hcp Zr was treated as orthorhombic. It leaves out electrons, spins, defects, melting and other changes of phase, and any anharmonicity beyond the modes' shift with strain."]}}, "run_times": {"this_calculation": ["The learned potential PET-MAD, relaxation (2 atoms): 13 s on 4 vCPUs (AMD EPYC).", "The learned potential PET-MAD, relaxation, and quasi-harmonic phonons in supercells (2-atom unit cell): 35 s on 4 vCPUs (AMD EPYC).", "Together these used 3.2 vCPU-minutes."]}}